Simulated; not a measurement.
{"formula": "CeOsP2", "space_group": "R-3m", "property": "band gap", "method": {"name": "HSE06, without phonons or spin–orbit coupling, but for the values that name the coupling", "program": "dft", "known_error": "In our three tests on gaps that end in an empty f level, HSE06 without spin–orbit coupling lay 0 to 1.1 eV above the measured optical gap."}, "notes": ["In our tests on eight semiconductors of Ru or Ir, HSE06's gaps were 0.3 eV wider than measured on average, and r²SCAN's were the nearer in six.", "HSE06's band edges were sought on its k-mesh, at points where the ground state's bands lie at or near their edges, and where its own levels pointed to a narrower gap. So a place that symmetry doesn't fix is usually taken from those bands, and is only rough.", "The change that spin–orbit coupling makes to the gap is from HSE06 made self-consistent with it.", "Coordinates of k are in the reciprocal axes of the conventional cell.", "The remaining notes are on the crystal's structure and ground state.", "r²SCAN leaves the 4f electron of trivalent Ce at the Fermi level, which can make an insulator a metal. A partly filled 4f shell has several states in r²SCAN, and a calculation can end in one that is up to 0.1 eV per atom above the lowest."], "values": {"band_gap_eV": 0.45, "gap_type": "indirect", "valence_top_at": "near k = (0, 0.2, 0.07)", "conduction_bottom_at": "zone-boundary point k = (0, 0, 1.5)", "least_direct_gap_eV": 1.01, "least_direct_gap_at": "near k = (0, 0.2, 0.07)", "band_gap_with_spin_orbit_eV": 0.35, "least_direct_gap_with_spin_orbit_eV": 0.9}, "structure": {"cell": {"a": 3.893, "c": 16.022}, "sites": [["Ce", "3a", 0, 0, 0], ["Os", "3b", 0, 0, 0.5], ["P", "6c", 0, 0, 0.2271]], "relaxed_in": "r²SCAN", "starting_structure": "a calculated one from the Alexandria database"}, "ground_state": {"method": "r²SCAN", "program": "dft", "energy_above_hull_meV_per_atom": 74, "band_gap_eV": 0.26, "band_gap_with_spin_orbit_eV": 0.21, "magnetic_order": "none"}, "notes_on_the_results": {"notes": ["The coupling changes the ground state's gap by at most a third, and on average narrows its direct gaps by under a third of the least one, so the bands are taken not to be inverted by it."]}, "run_times": {"this_property": ["HSE06 single point with band energies (4 atoms, 196 k-points, bands at 5 k-points): 60 s on 16 vCPUs (Intel Xeon).", "HSE06+SOC single point with band energies, 3 runs (4 atoms, 196 k-points): from 1.8 min (bands at 1 k-point) to 7.0 min (bands at 11 k-points) on 16 vCPUs (Intel Xeon), summing to 14 min.", "Together these used 3.9 vCPU-hours."]}}